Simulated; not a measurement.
{"formula": "ScGaO3", "space_group": "P6_3cm", "property": "Raman spectrum", "method": {"name": "harmonic modes at Γ, from force constants, Born charges and Raman tensors by perturbation theory in r²SCAN, with Placzek's formula for a powder's areas at 532 nm and 300 K, off resonance", "program": "The DFT code, with our own scripts for the modes, their symmetries and their areas", "known_error": "In our tests on 40 insulators, half of 110 measured Raman lines were met within 1.4%, and nine in ten within 7%; the line of largest area was the one that is measured strongest in 8 of 10 crystals (whose spectra we took from memory), and no efficiency was set against a measured one."}, "notes": ["Strongest means of largest area. Widths aren't calculated, and a narrow line may stand taller.", "Only a few kinds of bond are examined in naming a mode's motion, so it may also stretch others.", "Stability away from Γ wasn't calculated.", "The remaining notes are on the crystal's structure and ground state.", "The gap in r²SCAN is typically 20 to 30% too narrow, by our tests."], "caution": "Some of these results are doubtful; see the notes after them.", "structure": {"cell": {"a": 5.719, "c": 11.507}, "sites": [["Sc", "2a", 0, 0, 0], ["Sc", "4b", "1/3", "2/3", 0.0386], ["Ga", "6c", 0.3339, 0, 0.2731], ["O", "2a", 0, 0, 0.2988], ["O", "4b", "1/3", "2/3", 0.2519], ["O", "6c", 0.306, 0, 0.106], ["O", "6c", 0.3611, 0, 0.438]], "relaxed_in": "r²SCAN", "starting_structure": "a calculated one from the Materials Project"}, "values": {"lines_allowed_by_symmetry": 38, "strongest_line_cm-1": 247, "strongest_line_percent_of_area": 13, "strongest_line_efficiency_1e-9_per_cm_per_sr": 33, "total_efficiency_1e-9_per_cm_per_sr": 250, "lines": [{"frequency_cm-1": 115, "symmetry": "E2", "area_percent_of_strongest": 79, "kinetic_energy_and_motion": "Ga 74%, O 16%"}, {"frequency_cm-1": 132, "symmetry": "E2", "area_percent_of_strongest": 15, "kinetic_energy_and_motion": "Sc 64%, O 23%"}, {"frequency_cm-1": 164, "symmetry": "E1", "area_percent_of_strongest": "<1", "kinetic_energy_and_motion": "Ga 46%, Sc 44%"}, {"frequency_cm-1": 200, "symmetry": "A1", "area_percent_of_strongest": 59, "kinetic_energy_and_motion": "Sc 70%, O 30%"}, {"frequency_cm-1": 203, "symmetry": "E2", "area_percent_of_strongest": "<1", "kinetic_energy_and_motion": "Ga 76%, Sc 17%"}, {"frequency_cm-1": 210, "symmetry": "E1", "area_percent_of_strongest": "<1", "kinetic_energy_and_motion": "Ga 70%, Sc 19%"}, {"frequency_cm-1": 213, "symmetry": "E1", "area_percent_of_strongest": "<1", "kinetic_energy_and_motion": "Ga 85%"}, {"frequency_cm-1": 213, "symmetry": "E2", "area_percent_of_strongest": "<1", "kinetic_energy_and_motion": "Ga 82%, O 16%"}, {"frequency_cm-1": 247, "symmetry": "A1", "area_percent_of_strongest": 100, "kinetic_energy_and_motion": "O 67%, Sc 33%"}, {"frequency_cm-1": 287, "symmetry": "A1", "area_percent_of_strongest": "<1", "kinetic_energy_and_motion": "Ga 89%"}, {"frequency_cm-1": 306, "symmetry": "A1", "area_percent_of_strongest": 11, "kinetic_energy_and_motion": "O 64%, Sc 32%"}, {"frequency_cm-1": 309, "symmetry": "E1", "area_percent_of_strongest": 20, "kinetic_energy_and_motion": "Sc 81%, O 16%"}, {"frequency_cm-1": 312, "symmetry": "E2", "area_percent_of_strongest": "<1", "kinetic_energy_and_motion": "Sc 80%, O 17%"}, {"frequency_cm-1": 335, "symmetry": "E1", "area_percent_of_strongest": 82, "kinetic_energy_and_motion": "O 67%, Sc 26%"}, {"frequency_cm-1": 338, "symmetry": "E2", "area_percent_of_strongest": 5, "kinetic_energy_and_motion": "O 77%, Sc 22%"}, {"frequency_cm-1": 344, "symmetry": "E1", "area_percent_of_strongest": 10, "kinetic_energy_and_motion": "O 50%, Sc 37%"}, {"frequency_cm-1": 346, "symmetry": "E2", "area_percent_of_strongest": "<1", "kinetic_energy_and_motion": "Sc 75%, Ga 16%"}, {"frequency_cm-1": 361, "symmetry": "E1", "area_percent_of_strongest": 17, "kinetic_energy_and_motion": "Sc 52%, O 41%"}, {"frequency_cm-1": 361, "symmetry": "E2", "area_percent_of_strongest": "<1", "kinetic_energy_and_motion": "O 79%"}, {"frequency_cm-1": 391, "symmetry": "A1", "area_percent_of_strongest": 3, "kinetic_energy_and_motion": "Ga 59%, Sc 22%, O 19%; stretches Ga–O"}, {"frequency_cm-1": 394, "symmetry": "E2", "area_percent_of_strongest": 91, "kinetic_energy_and_motion": "O 91%"}, {"frequency_cm-1": 409, "symmetry": "E1", "area_percent_of_strongest": 68, "kinetic_energy_and_motion": "O 97%"}, {"frequency_cm-1": 423, "symmetry": "E1", "area_percent_of_strongest": 52, "kinetic_energy_and_motion": "O 95%"}, {"frequency_cm-1": 427, "symmetry": "E2", "area_percent_of_strongest": 76, "kinetic_energy_and_motion": "O 91%"}, {"frequency_cm-1": 449, "symmetry": "E2", "area_percent_of_strongest": 2, "kinetic_energy_and_motion": "O 92%; stretches Ga–O"}, {"frequency_cm-1": 452, "symmetry": "E1", "area_percent_of_strongest": 16, "kinetic_energy_and_motion": "O 92%; stretches Ga–O"}, {"frequency_cm-1": 458, "symmetry": "A1", "area_percent_of_strongest": 3, "kinetic_energy_and_motion": "O 99%"}, {"frequency_cm-1": 514, "symmetry": "A1", "area_percent_of_strongest": 2, "kinetic_energy_and_motion": "O 95%"}, {"frequency_cm-1": 534, "symmetry": "E1", "area_percent_of_strongest": "<1", "kinetic_energy_and_motion": "O 90%; stretches Ga–O"}, {"frequency_cm-1": 543, "symmetry": "E2", "area_percent_of_strongest": "<1", "kinetic_energy_and_motion": "O 91%; stretches Ga–O"}, {"frequency_cm-1": 584, "symmetry": "E2", "area_percent_of_strongest": 3, "kinetic_energy_and_motion": "O 94%; stretches Ga–O"}, {"frequency_cm-1": 591, "symmetry": "E1", "area_percent_of_strongest": 1, "kinetic_energy_and_motion": "O 95%; stretches Ga–O"}, {"frequency_cm-1": 611, "symmetry": "E1", "area_percent_of_strongest": 3, "kinetic_energy_and_motion": "O 95%; stretches Ga–O"}, {"frequency_cm-1": 611, "symmetry": "A1", "area_percent_of_strongest": "<1", "kinetic_energy_and_motion": "O 92%; stretches Ga–O"}, {"frequency_cm-1": 615, "symmetry": "E2", "area_percent_of_strongest": "<1", "kinetic_energy_and_motion": "O 96%; stretches Ga–O"}, {"frequency_cm-1": 669, "symmetry": "E2", "area_percent_of_strongest": "<1", "kinetic_energy_and_motion": "O 99%; stretches Ga–O"}, {"frequency_cm-1": 670, "symmetry": "E1", "area_percent_of_strongest": 8, "kinetic_energy_and_motion": "O 99%; stretches Ga–O"}, {"frequency_cm-1": 672, "symmetry": "A1", "area_percent_of_strongest": 24, "kinetic_energy_and_motion": "O 100%; stretches Ga–O"}], "optical_modes_by_where_symmetry_allows_them": {"Raman": "15E2", "Raman and infrared": "9A1 + 14E1", "neither Raman nor infrared": "5A2 + 5B1 + 10B2"}, "mean_electronic_permittivity": 4.17}, "ground_state": {"method": "r²SCAN", "program": "dft", "energy_above_hull_meV_per_atom": 0, "magnetic_order": "none"}, "notes_on_the_results": {"notes": ["The line at 394 cm⁻¹ is 91% as strong as the strongest, so a small error could make them change places.", "In the vibration at 247 cm⁻¹, with the largest move of an atom taken as 0.1 Å, the first-order changes of length include −0.10 to +0.12 Å for Sc–O (2.13 to 2.45 Å long, and changing most at 2.19).", "For the three strongest lines, the sites with at least 15% of the kinetic energy are: Sc1 (29%), O4 (25%) and O2 (19%) in the A1 line at 247 cm⁻¹; O3 (74%) and O4 (17%) in the E2 line at 394 cm⁻¹; O4 (59%) and Sc2 (26%) in the E1 line at 335 cm⁻¹. An element's sites are numbered in the structure's order.", "Polar modes are given at their transverse frequencies, with only the Raman area that is scattered within about 15 cm⁻¹ of those. Their longitudinal and oblique waves scatter at other frequencies, up to 734 cm⁻¹, and are left out of the lines, the total and the shares."]}, "run_times": {"this_property": ["r²SCAN DFPT Γ-point phonons, permittivity and Born charges with their ground state (30 atoms, 32 k-points, further k-points of its own for the field's response): 2.0 min on 16 vCPUs (AMD EPYC).", "r²SCAN DFPT Raman tensors and χ⁽²⁾ with their ground state (30 atoms, 18 k-points, 32-point k-mesh for the density and further k-points of its own for the field's response): 96 s on 16 vCPUs (AMD EPYC).", "Together these used 58 vCPU-minutes."]}}